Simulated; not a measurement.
{"formula": "Ag3PSe4", "space_group": "Pmn2_1", "property": "point defect", "of": {"defect": "Ag vacancy", "site": ["Ag", "4b", 0.2045, 0.2793, 0.3778]}, "method": {"name": "r²SCAN supercell at one k-point, searched from several starting structures in PBEsol, corrected for its size, and set against HSE06's band edges", "program": "VASP 6.6.1, with our DFT code for the band edges and the permittivity, and pydefect 0.10.1 for the correction", "known_error": "This sort of defect wasn't checked systematically, but donors' levels deeper than 0.1 eV were 0.4 eV from measured ones on average, and anion vacancies' 0.6 eV; formation energies were 0.5 eV off for Schottky and Frenkel pairs, nearly all in halides, and a like calculation of neutral oxygen vacancies was 0.8 eV off."}, "notes": ["The remaining notes are on the crystal's structure and ground state.", "r²SCAN puts Cu's and Ag's filled d levels too high, so such a compound's gap is typically 0.6 to 1.1 eV too narrow, and can close."], "caution": "The crystal's structure or ground state is in some doubt; see the notes after the results.", "values": {"host_band_gap_eV": 1.41, "stable_charges": [0, -1], "transition_levels": [{"charges": "0/-1", "above_valence_band_eV": 0.11, "below_conduction_band_eV": 1.29, "kind": "shallow acceptor"}], "formation_energy_with_fermi_level_at_valence_band_top_eV": {"0": 0.62, "-1": 0.73}, "formation_energy_with_fermi_level_in_mid_gap_eV": 0.03, "growth_for_these_energies": {"favours_the_defect": "most", "chemical_potentials_from_elements_at_0_K_eV": {"Ag": -0.26}, "in_equilibrium_with": ["solid AgSe₂ (structure by analogy)", "solid Ag₂PSe₃ from the Materials Project"]}}, "structure": {"cell": {"a": 7.959, "b": 7.343, "c": 6.674}, "sites": [["Ag", "2a", 0, 0.1622, 0], ["Ag", "4b", 0.2045, 0.2793, 0.3778], ["P", "2a", 0, 0.7984, 0.4077], ["Se", "2a", 0, 0.0645, 0.5694], ["Se", "2a", 0, 0.8105, 0.0744], ["Se", "4b", 0.2252, 0.6372, 0.5032]], "relaxed_in": "r²SCAN", "starting_structure": "a calculated one from the Materials Project"}, "ground_state": {"method": "r²SCAN", "program": "our DFT code", "energy_above_hull_meV_per_atom": 2, "magnetic_order": "none"}, "notes_on_the_results": {"notes": ["Charges from +1 to −1 were calculated, in a supercell of 48 atoms whose images lie 9.9 Å apart. There, at one mean-value k-point, away from Γ, VASP relaxed eight defect structures with PBEsol, and then, with r²SCAN, the best at each charge that the defect held. A relaxation stops, often at its first step in the second functional, once it is predicted to gain under 4 meV more in the first or 8 meV in the second, and that gain is counted. One that runs out of steps may have up to 50 meV left. The size correction (after Kumagai and Oba) uses a static permittivity of 10.7 to 11.8 by axis. Of two sites it is on the one that is lowest at a charge of −1, by 0.07 eV in PBEsol. Its other charges were started only there, and on another site its levels may differ.", "Aligned by the mean electrostatic potential, HSE06's valence-band top lies 0.38 eV below r²SCAN's, and its conduction-band bottom 0.21 eV above r²SCAN's, whose gap is 0.82 eV with the supercell's settings. Unless it is said below, a deep level stays put while those edges move, so its depth changes by that edge's shift.", "The level (0/−1) is shallow: no deeper state of its hole was found by a search that began in PBEsol, and a hydrogen-like model with a calculated band mass of 1 free-electron masses binds it by roughly 0.11 eV.", "At a charge of −1, its 4 nearest Se (at first 2.60 to 2.77 Å away) move by up to 0.5 Å inwards, and its nearest Ag (at first 3.12 Å away) moves by under 0.05 Å on average.", "These energies put the crystal 2 meV per atom above its competing phases of other formulas, which is within the functional's error, so it is taken as level with them, which narrows the chemical potentials' range or fixes them.", "With the Fermi level less than 0.68 eV below the conduction-band bottom its energy is below zero, so it would form until it had pushed the Fermi level back.", "The remaining notes are on the crystal's structure and ground state.", "The crystal's relaxation moved far from the starting structure."]}, "run_times": {"this_property": ["Our DFT code, r²SCAN single point (16 atoms, 36 k-points): 24 s on 4 vCPUs (AMD EPYC).", "Our DFT code, HSE06 single point with band energies (16 atoms, 54 k-points, bands at 1 k-point): 6.0 min on 16 vCPUs (Intel Xeon).", "Our DFT code, r²SCAN single point with band energies (16 atoms, 54 k-points, bands at 4 k-points): 28 s on 4 vCPUs (AMD EPYC).", "Our DFT code, r²SCAN DFPT Γ-point phonons, permittivity and Born charges with their ground state (16 atoms, 72 k-points, 252-point k-mesh for the density and further k-points of its own for the field's response): 6.7 min on 16 vCPUs (Intel Xeon).", "pydefect, finite-size charge corrections, 7 runs: 2 s each on 4 vCPUs (AMD EPYC), summing to 14 s.", "Its runs, timed or not, include those on the perfect crystal, and any on an element, but not those behind its hull of competing phases."]}}